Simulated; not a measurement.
{"formula": "Fe3O4", "space_group": "Fd-3m", "property": "sound speeds, the Debye temperature, and rough estimates of the thermal conductivity", "method": {"name": "Christoffel's equation for sound, starting from the crystal as relaxed in vdW-DF3-opt2", "program": "VASP 6.6.1", "in_general": "The elastic constants, from strained cells in the ground state's own method, give the speeds and the Debye temperature. Cahill's model gives the conductivity of a glass, and Slack's formula a rough one for the crystal, with no scattering calculated and the anharmonicity guessed from Poisson's ratio. In our test on 51 measured crystals, with r²SCAN's elastic constants, Slack's was typically off by a factor of 2.6, either way. The ground state's own program gives the stresses. Our own scripts fit the elastic constants to them, and apply the published formulas.", "caveats": ["The ground state's runs didn't search the filling of the open d or f shell, so a state of lower energy, perhaps with a gap, may have been missed."]}, "structure": {"origin_choice": 2, "cell": {"a": 8.314}, "sites": [["Fe", "8a", 0.125, 0.125, 0.125], ["Fe", "16d", 0.5, 0.5, 0.5], ["O", "32e", 0.2545, 0.2545, 0.2545]], "relaxed_in": "vdW-DF3-opt2", "starting_structure": "a measured one from the Crystallography Open Database"}, "values": {"longitudinal_sound_speed_of_a_polycrystal_in_km/s": null, "shear_sound_speed_of_a_polycrystal_in_km/s": null, "Debye_mean_of_the_sound_speeds_in_km/s": null, "highest_sound_speed_in_any_direction_in_km/s": null, "lowest_sound_speed_in_any_direction_in_km/s": null, "acoustic_impedance_of_a_polycrystal_in_MRayl": null, "Debye_temperature_from_the_elastic_constants_in_K": null, "least_lattice_thermal_conductivity_at_300_K_by_Cahill's_model_in_W/(m_K)": null, "lattice_thermal_conductivity_at_300_K_by_Slack's_formula_in_W/(m_K)": null}, "notes_on_the_results": {"notes": ["Sound, from the elastic constants by VASP's vdW-DF3-opt2: not settled. The energy jumps in a strained cell, as it does where the electrons end in another state, so the stresses give no reliable elastic constants."]}, "run_times": {"this_calculation": ["The learned potential PET-OMat, finite-difference Hessian to precondition DFT's relaxation, 3 runs (14 atoms): 8 to 10 s each on 4 vCPUs (Intel Xeon), summing to 26 s.", "VASP, vdW-DF3-opt2 relaxation in a fixed cell for the elastic constants, 3 runs (14 atoms, 10×10×10 k-mesh, spin-polarised): from 12 min (3 steps) to 5.0 h (9 steps) on 16 vCPUs (AMD EPYC), summing to 6.9 h.", "Together these used 111 vCPU-hours."]}}